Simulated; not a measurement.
{"formula": "Mg2Au3Ga", "space_group": "P-3m1", "property": "Bader charges", "method": {"name": "r²SCAN, with Bader's analysis of the density", "program": "our DFT code", "known_error": "In our tests on over 100 crystals, our DFT code's and VASP's mean charges of an element differed by 0.01 e in the median, and by about 0.3 e at most, in perchlorates, where our DFT code's match a calculation with all the electrons."}, "notes": ["Sites are numbered by element in the order of the structure's list, and are given only where an element's atoms differ by 0.05 e or more.", "A Bader charge is not an oxidation state: in a salt it's usually smaller, and in an alloy it also counts how the atoms share the space.", "Our own script averages the atoms' charges, and gives any maximum of the density on a bond between two like atoms of a non-metal or metalloid to those atoms.", "Electrons between the atoms, as in an electride, count as an atom's unless the density has a maximum there.", "The values leave out spin–orbit coupling."], "structure": {"cell": {"a": 4.586, "c": 11.311}, "sites": [["Mg", "1a", 0, 0, 0], ["Mg", "1b", 0, 0, 0.5], ["Mg", "2d", "1/3", "2/3", 0.1647], ["Au", "2c", 0, 0, 0.2488], ["Au", "2d", "1/3", "2/3", 0.4122], ["Au", "2d", "1/3", "2/3", 0.9134], ["Ga", "2d", "1/3", "2/3", 0.6645]], "relaxed_in": "r²SCAN", "starting_structure": "a calculated one from the Alexandria database"}, "values": {"mean_charges_e": {"Mg": 1.64, "Au": -1.25, "Ga": 0.47}, "charges_of_unlike_sites_e": {"Au1": -1.19, "Au2": -1.09, "Au3": -1.47}, "mean_basin_volumes_Å3": {"Mg": 5.6, "Au": 25.8, "Ga": 14.3}}, "ground_state": {"method": "r²SCAN", "program": "our DFT code", "energy_above_hull_meV_per_atom": 47, "magnetic_order": "none"}, "run_times": {"this_property": ["Our DFT code, r²SCAN single point with Bader charges (12 atoms, 605 k-points): 12 s on 16 vCPUs (AMD EPYC)."]}}